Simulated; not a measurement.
{"formula": "K6Yb3P5S20", "space_group": "C2/c", "property": "a calculation that gave no result", "of": "relaxed structure and ground state", "method": {"name": "HSE06", "program": "dft", "in_general": "The crystal is relaxed with density functional theory in a plane-wave PAW code, using HSE06, a hybrid functional with a quarter of exact exchange at short range, with spin. DFT starts from a learned potential's guess (PET-MAD or PET-OMat) where that lies near the starting structure, and from the starting structure too where the guess goes far. A few collinear magnetic orders are tried wherever a moment survives, and the relaxation keeps the starting symmetry unless such an order lowers it. All this is at 0 K, for perfectly ordered crystals, without zero-point energy, spin–orbit coupling, a Hubbard U or long-range dispersion forces. Here r²SCAN relaxes each crystal first and searches its magnetic orders. HSE06 then relaxes it again on a coarser k-mesh, and its energy is corrected to the usual mesh by the change that r²SCAN shows between the two. That leaves an error of about 2 meV per atom in an insulator, and up to 20 in a metal. Where both functionals give a crystal no moments and a gap of over 0.15 eV, and r²SCAN shows that the coarser mesh displaces its structure, that is corrected in the same way."}, "notes": ["Its times may leave out other runs that it had begun."], "structure": {"relaxed_in": null, "starting_structure": "a measured one from the Crystallography Open Database", "before_relaxation": {"space_group": "C2/c", "cell": {"a": 27.12, "b": 12.551, "c": 25.193, "beta": 118.94}, "sites": [["K", "8f", 0.0308, 0.1786, 0.0217], ["K", "8f", 0.0686, 0.2107, 0.2303], ["K", "8f", 0.0722, 0.2054, 0.732], ["K", "8f", 0.1682, 0.3326, 0.577], ["K", "8f", 0.1779, 0.4018, 0.3624], ["K", "8f", 0.2178, 0.2899, 0.0736], ["Yb", "8f", 0.0141, 0.4903, 0.8775], ["Yb", "8f", 0.125, 0.0062, 0.4374], ["Yb", "8f", 0.2327, 0.0302, 0.2434], ["P", "8f", 0.0674, 0.2624, 0.4078], ["P", "8f", 0.0831, 0.2621, 0.9056], ["P", "8f", 0.1267, 0.4623, 0.69], ["P", "8f", 0.1697, 0.0006, 0.5947], ["P", "8f", 0.1773, 0.0278, 0.3362], ["S", "8f", 0.021, 0.1267, 0.3848], ["S", "8f", 0.0341, 0.1338, 0.8969], ["S", "8f", 0.0454, 0.356, 0.4604], ["S", "8f", 0.0503, 0.3509, 0.332], ["S", "8f", 0.0505, 0.3483, 0.8263], ["S", "8f", 0.0679, 0.3733, 0.6204], ["S", "8f", 0.0821, 0.4445, 0.2177], ["S", "8f", 0.0863, 0.3658, 0.9706], ["S", "8f", 0.0935, 0.0479, 0.5278], ["S", "8f", 0.0951, 0.0302, 0.3158], ["S", "8f", 0.1503, 0.2248, 0.4515], ["S", "8f", 0.1599, 0.2024, 0.9277], ["S", "8f", 0.163, 0.1311, 0.1393], ["S", "8f", 0.1736, 0.4496, 0.1634], ["S", "8f", 0.1819, 0.3695, 0.7601], ["S", "8f", 0.1911, 0.1003, 0.7954], ["S", "8f", 0.1958, 0.1628, 0.3013], ["S", "8f", 0.2087, 0.1166, 0.6585], ["S", "8f", 0.2154, 0.0325, 0.0523], ["S", "8f", 0.2264, 0.0249, 0.4279]]}}, "notes_on_the_results": {"notes": ["For this cell, the hybrid's levels need more than 48 GiB of memory, and no run with more gave a result here."]}, "run_times": {"this_calculation": ["The learned potential PET-MAD, first guess at the structure, which DFT may not use (136 atoms): 44 s on 4 vCPUs (AMD EPYC).", "r²SCAN single point, with its SCF unconverged, 57 runs (136 atoms, spin-polarised): from 13 min to 1.8 h (both of those: 4 k-points, light settings) on 16 vCPUs, summing to 32 h.", "r²SCAN single point, with its SCF unconverged, 8 runs (136 atoms, spin-polarised): from 28 min (12 k-points) to 3.4 h (24 k-points) on 32 vCPUs, summing to 12 h.", "r²SCAN single point, 63 runs (136 atoms, spin-polarised): from 33 min to 4.6 h (both of those: 4 k-points, light settings) on 32 vCPUs, summing to 136 h.", "r²SCAN single point, 8 runs (136 atoms, 4 k-points, light settings): from 3.1 min to 38 min (spin-polarised) on 16 vCPUs, summing to 2.4 h.", "r²SCAN relaxation, with its SCF unconverged (136 atoms, 12 k-points, spin-polarised): 42 min on 32 vCPUs (Intel Xeon).", "r²SCAN relaxation, with its SCF unconverged (136 atoms, 3 k-points, spin-polarised): 17 min on 16 vCPUs (AMD EPYC).", "r²SCAN relaxation, 2 runs (136 atoms, spin-polarised): 3.8 h (3 k-points, 6 steps) and 8.8 h (12 k-points, 9 steps) on 32 vCPUs.", "r²SCAN single point, out of memory, 3 runs (136 atoms, spin-polarised): from 2 s to 6 s (both of those: 24 k-points) on 32 vCPUs (Intel Xeon), summing to 10 s.", "The DFT code, check of an input that wasn't run, unfinished, 2 runs: 2.0 to 2.4 min each on 32 vCPUs.", "HSE06 single point, with its SCF unconverged, 2 runs (136 atoms, 3 k-points, spin-polarised): 37 to 52 min each on 32 vCPUs (AMD EPYC).", "Together these used 5793 vCPU-hours."]}}